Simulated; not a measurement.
{"formula": "ZrS2", "space_group": "P6_3mc", "property": "effective masses", "method": {"name": "r²SCAN+rVV10 without spin–orbit coupling or phonons, as the bare bands' conductivity masses, averaged over each edge's carriers at 300 K", "program": "The DFT code and BoltzTraP2 26.3.1", "known_error": "In our tests against HSE06 with spin–orbit coupling, r²SCAN's mean masses were 8% off for the electrons of 12 semiconductors and 13% off for the holes of nine, which were mostly too light."}, "notes": ["A carrier's mass is the harmonic mean over directions.", "The distance to the next band is the least at one k-point, among the states within 0.1 eV of the edge.", "Coordinates of k are in the reciprocal axes of the conventional cell.", "The remaining notes are on the crystal's structure and ground state.", "The gap in r²SCAN+rVV10 is typically 20 to 30% too narrow, by our tests."], "structure": {"cell": {"a": 3.677, "c": 11.852}, "sites": [["Zr", "2b", "1/3", "2/3", 0], ["S", "2a", 0, 0, 0.1216], ["S", "2b", "1/3", "2/3", 0.3785]], "relaxed_in": "r²SCAN+rVV10", "starting_structure": "a calculated one from the Open Quantum Materials Database"}, "values": {"electron_mass_mₑ": 0.78, "electron_masses_by_direction_mₑ": {"in the ab plane": 0.53, "along c": 15}, "electron_density_of_states_mass_mₑ": 3.9, "effective_density_of_conduction_states_at_300_K_per_cm3": 2e+20, "conduction_bottom_at": "M", "distance_to_the_next_conduction_band_eV": 0.0, "hole_mass_mₑ": 0.89, "hole_masses_by_direction_mₑ": {"in the ab plane": 2.5, "along c": 0.39}, "hole_density_of_states_mass_mₑ": 3.1, "effective_density_of_valence_states_at_300_K_per_cm3": 1.4e+20, "valence_top_at": "near k = (0.07, 0.04, 0)", "distance_to_the_next_valence_band_eV": 0.07}, "ground_state": {"method": "r²SCAN+rVV10", "program": "dft", "energy_above_hull_meV_per_atom": 0, "magnetic_order": "none"}, "run_times": {"this_property": ["r²SCAN+rVV10 single point with band energies, 4 runs (6 atoms, 72 k-points): from 4 s (bands at 8 k-points) to 10 s (bands at 165 k-points) on 4 vCPUs (AMD EPYC), summing to 29 s.", "r²SCAN+rVV10 single point with band energies, 3 runs (6 atoms, 72 k-points): from 5 s (bands at 244 k-points) to 16 s (bands at 320 k-points) on 16 vCPUs, summing to 27 s.", "BoltzTraP2, band interpolation and Boltzmann transport (6 atoms, 7 bands, 425 irreducible k-points): 39 s on 4 vCPUs (AMD EPYC).", "Together these used 12 vCPU-minutes."]}}